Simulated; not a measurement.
{"subject": "A step of wet etching: the Si–C bond of Si(OH)₃–CH₂SiH₃, attacked in water by HF, with 4 further water molecules", "context": "The cluster is a free molecule that stands for one site of SiC or SiCO, with no lattice to hold it. The etchant is met in dilute HF. Clusters and etchants are crossed systematically, so this needn't be a workable etch, and one step's rate isn't a film's etch rate.", "cluster_smiles": "O[Si:1](O)(O)[CH2:2][SiH3]", "etchant_smiles": "[FH:3]", "numbered_atoms": "1 is the centre, 2 leaves it, and 3 or an atom like it attacks. Protons on N, O, S and halogens are free to move, so the names are of the starting forms.", "total_charge": 0, "method": {"search": "A learned potential (OrbMol-v2), with a correction for the solvent that we fitted to DFT, searched at random for the complexes, intermediates and saddles, with protons passing directly or by way of the other molecules. It kept only paths on which the named etchant breaks the named bond, though a water may bind the centre too, and which leave the cluster's other bonds whole. So an attack by another of the molecules, on another bond or on a capping group may be faster. Most of that search ran on a quicker network that we taught to copy the potential, which then refined the lowest. All structures are closed shells, so no path by way of radicals, or of the solid's own electrons and holes, was searched.", "structures_and_vibrations": "B3LYP-D4 in PySCF, in a C-PCM continuum of water with SMD's radii (but at least 2 Å for metals), then converged the lowest candidates, followed each saddle downhill to both its ends by relaxations in short steps, and gave the vibrations, by differences of its forces. Its basis is def2-SVP on H to F, and def2-TZVP on heavier atoms without the main groups' f functions, with diffuse functions on N, chalcogens and halogens. Every structure, vibration and energy here is from DFT or beyond. ", "energies": "Final energies are single points by PySCF, in the def2-TZVPD basis with density fitting, in SMD's continuum of water at 25 °C, with SMD18's radii for Br and I and at least 2 Å for each metal. Elements past Kr have def2's scalar-relativistic core potentials, and there is no other relativity, no spin–orbit coupling and no counterpoise correction. The second continuum is C-PCM, with 1.2 times the van der Waals radii (1.32 Å for H, and at least 2.4 Å for metals) and no surface tensions. The values in a vacuum are on the same structures. There most ions with two or more negative charges don't bind their last electrons, which only the basis holds in. CCSD(T) is a composite estimate of its basis limit in a vacuum, with ωB97M-V's solvation energy added: Hartree–Fock in quadruple zeta, MP2's correlation extrapolated from triple and quadruple zeta (both by PySCF), and Psi4's DLPNO-CCSD(T) less its local MP2 in triple zeta, with its normal cut-offs, but for a tight one on pairs and looser ones on triples. The bases are jun-cc-pV(n+d)Z for H, B to F and Al to Cl, cc-pwCVnZ for the d block, and aug-cc-pwCVnZ less its highest diffuse shell for the heavier p block, with core potentials from Cu on. The d block's outer cores and the heavier p block's d shells are correlated, and other cores are frozen. On 14 small reactions of ours, the local approximation was 0.014 eV (0.6% of their mean size) from canonical CCSD(T) on average, and at most 0.04 eV (3%), and bound every complex a little too weakly.", "charges_and_bond_orders": "Charges, Wiberg's bond orders (both in intrinsic atomic orbitals) and frontier levels are ωB97M-V's in SMD. Atoms are numbered by their lines in that point's own structure, and angles are in degrees.", "free_energies": "A free energy adds to each method's energy the zero-point and thermal terms of a rigid rotor and harmonic oscillator, with Grimme's free-rotor entropy for soft modes, at 1 mol/L. Each state is the lowest arrangement that was found for it, with no symmetry number or entropy of conformers, so values are for one bond. Changes of conformer and of hydrogen bonds, the moves of protons away from an intermediate's centre or within the reactants' and products' complexes, and a metal's uptake of water are all taken to be fast.", "barriers_and_rates": "The barrier is the largest rise in free energy along the path, from the separate reactants, their complex, or any intermediate that is reached before that rise's top. B3LYP-D4, with estimated thermal terms, judges which minima off the path are so reached. But where such a minimum seemed deep enough to raise the barrier, and its way in lay within about 30 kJ/mol of that top, ωB97M-V at 25 °C settles it for all methods. Every method's barrier is along the path that is lowest by ωB97M-V, which needn't be its own lowest. Rates are Eyring's, with no tunnelling or recrossing. The continuum is that of pure water at 25 °C at every temperature, which is a rough stand-in for a hot or concentrated bath, and its own entropy is counted in the energy. Bringing molecules together costs a gas's entropy here, so a barrier from the separate reactants probably grows too fast with temperature, by roughly 15 kJ/mol in 100 K, and these rates give no reliable activation energy."}, "known_errors": "These calculations missed their check against measurements, in every method. On 31 measured rates of molecules in water, ωB97M-V's barriers are 13 kJ/mol (17%) off on average, which is over a hundredfold in rate. It orders 49 of 53 clearly different pairs of molecules' rates rightly, but its differences are about as far off as the measured ones are large. Against 19 etch rates of Si, Ge and their compounds, each taken as one site's barrier, it's 27 kJ/mol (30%) off, and orders only 16 of 21 clear pairs rightly, so it doesn't predict selectivities. Its 22 activation energies are 30 kJ/mol (51%) too low on average. No molecule tested an oxidation, fluoride's attack on Si, or any bond of Si or Ge but Si–O, and nothing tested HfO₂, ZrO₂, a low-k film or any III–V compound but AlN. In our own tests, three new searches in place of the one, with an earlier and less thorough way of following them up, moved 102 barriers by 4 kJ/mol (6%) on average, 13 of them by over 10, and by at most 26. Converging and vibrating the structures again in a triple-zeta basis on every atom moved 21 smaller cases' barriers by 1.2 kJ/mol (1.4%) on average, and by at most 4. The forces leave out the grid's response. Adding it, on a finer grid, moved 34 structures' free energies by 0.3 kJ/mol on average (0.4% of a typical barrier), and by at most 3.", "separate_reactants": {"about": "The zero of every level is the cluster alone at 1 mol/L, and the etchant together with its waters at 1 mol/L, each in the continuum.", "cluster": {"centre": "Si2", "centre's_charge": 1.86, "centre's_neighbours": [{"atoms": "Si2–C5", "group": "CH₂(Si), which leaves", "length_ang": 1.842, "bond_order": 0.78, "charge": -1.14}, {"atoms": "Si2–O1", "group": "OH", "length_ang": 1.65, "bond_order": 0.75, "charge": -0.92, "hydrogen_bonds_accepted": 0, "angle_from_the_leaving_atom": 107}, {"atoms": "Si2–O3", "group": "OH", "length_ang": 1.645, "bond_order": 0.75, "charge": -0.92, "hydrogen_bonds_accepted": 0, "angle_from_the_leaving_atom": 108}, {"atoms": "Si2–O4", "group": "OH", "length_ang": 1.652, "bond_order": 0.75, "charge": -0.91, "hydrogen_bonds_accepted": 0, "angle_from_the_leaving_atom": 115}], "highest_filled_eV": -10.857, "lowest_empty_eV": 0.716}, "etchant_with_its_waters": {"molecules": "HF + 4 H₂O", "highest_filled_eV": -11.544, "imaginary_modes_counted_as_real_per_cm": ["13i"]}}, "mechanism": "dissociative: the bond breaks before the new group binds", "lowest_path_found": [{"point": "the reactants' complex", "molecules": "Si₂CH₈O₃ + HF + 4 H₂O", "free_energy_at_25_C_kJ_per_mol": {"ωB97M-V": 19.0, "PBE0-D3(BJ)": 13.5, "r²SCAN-D4": 9.4, "LC-ωPBE-D3(BJ)": 19.9, "ωB97M-V in C-PCM": 19.2}, "energy_without_thermal_terms_by_ωB97M-V_kJ_per_mol": -44.7, "centre": "Si2", "centre's_charge": 1.84, "centre's_neighbours": [{"atoms": "Si2–C5", "group": "CH₂(Si), which leaves", "length_ang": 1.844, "bond_order": 0.78, "charge": -1.14}, {"atoms": "Si2–O1", "group": "OH", "length_ang": 1.635, "bond_order": 0.78, "charge": -0.93, "hydrogen_bonds_accepted": 0, "angle_from_the_leaving_atom": 110}, {"atoms": "Si2–O3", "group": "OH", "length_ang": 1.648, "bond_order": 0.74, "charge": -0.91, "hydrogen_bonds_accepted": 1, "angle_from_the_leaving_atom": 108}, {"atoms": "Si2–O4", "group": "OH", "length_ang": 1.662, "bond_order": 0.71, "charge": -0.88, "hydrogen_bonds_accepted": 1, "angle_from_the_leaving_atom": 113}]}, {"point": "saddle 1", "what": "Between the two ends of its descents, Si2–C5 breaks, H12 moves from O1 to F7 and H20 moves from F7 to C5.", "unstable_mode_per_cm": "540i", "that_mode_mostly_changes": ["F7–H20", "C5–H20"], "free_energy_at_25_C_kJ_per_mol": {"ωB97M-V": 160.2, "PBE0-D3(BJ)": 152.2, "r²SCAN-D4": 140.8, "LC-ωPBE-D3(BJ)": 160.2, "ωB97M-V in C-PCM": 163.5}, "energy_without_thermal_terms_by_ωB97M-V_kJ_per_mol": 106.0, "centre": "Si2", "centre's_charge": 1.92, "centre's_neighbours": [{"atoms": "Si2–C5", "group": "CH₃(Si), which leaves", "length_ang": 1.955, "bond_order": 0.5, "charge": -1.12}, {"atoms": "Si2–O1", "group": "OH", "length_ang": 1.644, "bond_order": 0.74, "charge": -0.89, "hydrogen_bonds_accepted": 1, "angle_from_the_leaving_atom": 108}, {"atoms": "Si2–O3", "group": "OH", "length_ang": 1.613, "bond_order": 0.83, "charge": -0.93, "hydrogen_bonds_accepted": 0, "angle_from_the_leaving_atom": 107}, {"atoms": "Si2–O4", "group": "OH", "length_ang": 1.608, "bond_order": 0.83, "charge": -0.93, "hydrogen_bonds_accepted": 0, "angle_from_the_leaving_atom": 109}], "other_changing_bonds": [{"atoms": "C5–H20", "length_ang": 1.271, "bond_order": 0.52}, {"atoms": "F7–H12", "length_ang": 1.867, "bond_order": 0.06}, {"atoms": "F7–H20", "length_ang": 1.316, "bond_order": 0.26}]}, {"point": "intermediate 1", "what": "an intermediate with the bond broken and nothing in its place", "molecules": "SiH₂O₃ + SiCH₆ + HF + 4 H₂O", "free_energy_at_25_C_kJ_per_mol": {"ωB97M-V": 123.5, "PBE0-D3(BJ)": 113.5, "r²SCAN-D4": 101.3, "LC-ωPBE-D3(BJ)": 128.0, "ωB97M-V in C-PCM": 123.8}, "energy_without_thermal_terms_by_ωB97M-V_kJ_per_mol": 72.2, "centre": "Si2", "centre's_charge": 1.89, "centre's_neighbours": [{"atoms": "Si2–C5", "group": "CH₃(Si), which leaves", "length_ang": 3.924, "bond_order": 0, "charge": -0.89}, {"atoms": "Si2–O1", "group": "OH", "length_ang": 1.604, "bond_order": 0.81, "charge": -0.91, "hydrogen_bonds_accepted": 1, "angle_from_the_leaving_atom": 65}, {"atoms": "Si2–O3", "group": "OH", "length_ang": 1.597, "bond_order": 0.86, "charge": -0.92, "hydrogen_bonds_accepted": 0, "angle_from_the_leaving_atom": 125}, {"atoms": "Si2–O4", "group": "O", "length_ang": 1.556, "bond_order": 1.06, "charge": -1.0, "hydrogen_bonds_accepted": 1, "angle_from_the_leaving_atom": 104}]}, {"point": "saddle 2", "what": "Between the two ends of its descents, Si2–F7 forms, H20 moves from F7 to O10 and H25 moves from O10 to O1.", "unstable_mode_per_cm": "90i", "that_mode_mostly_changes": ["Si2–F7"], "free_energy_at_25_C_kJ_per_mol": {"ωB97M-V": 143.3, "PBE0-D3(BJ)": 140.7, "r²SCAN-D4": 124.7, "LC-ωPBE-D3(BJ)": 154.0, "ωB97M-V in C-PCM": 142.2}, "energy_without_thermal_terms_by_ωB97M-V_kJ_per_mol": 82.6, "centre": "Si2", "centre's_charge": 1.86, "centre's_neighbours": [{"atoms": "Si2–C5", "group": "CH₃(Si), which leaves", "length_ang": 3.815, "bond_order": 0, "charge": -0.89}, {"atoms": "Si2–O1", "group": "O", "length_ang": 1.55, "bond_order": 1.13, "charge": -1.05, "hydrogen_bonds_accepted": 2, "angle_from_the_leaving_atom": 136}, {"atoms": "Si2–O3", "group": "OH", "length_ang": 1.6, "bond_order": 0.83, "charge": -0.91, "hydrogen_bonds_accepted": 0, "angle_from_the_leaving_atom": 69}, {"atoms": "Si2–O4", "group": "OH", "length_ang": 1.615, "bond_order": 0.8, "charge": -0.88, "hydrogen_bonds_accepted": 0, "angle_from_the_leaving_atom": 73}, {"atoms": "Si2–F7", "group": "FH", "length_ang": 2.784, "bond_order": 0.07, "charge": -0.57, "hydrogen_bonds_accepted": 0, "angle_from_the_leaving_atom": 137}], "other_changing_bonds": [{"atoms": "F7–H20", "length_ang": 1.026, "bond_order": 0.54}, {"atoms": "O10–H20", "length_ang": 1.39, "bond_order": 0.28}]}, {"point": "the products' complex", "molecules": "SiH₃O₃F + SiCH₆ + 4 H₂O", "free_energy_at_25_C_kJ_per_mol": {"ωB97M-V": -81.2, "PBE0-D3(BJ)": -73.6, "r²SCAN-D4": -85.3, "LC-ωPBE-D3(BJ)": -70.9, "ωB97M-V in C-PCM": -78.4}, "energy_without_thermal_terms_by_ωB97M-V_kJ_per_mol": -142.4, "centre": "Si2", "centre's_charge": 1.99, "centre's_neighbours": [{"atoms": "Si2–C5", "group": "CH₃(Si), which leaves", "length_ang": 4.232, "bond_order": 0, "charge": -0.88}, {"atoms": "Si2–O1", "group": "OH", "length_ang": 1.627, "bond_order": 0.75, "charge": -0.92, "hydrogen_bonds_accepted": 1}, {"atoms": "Si2–O3", "group": "OH", "length_ang": 1.621, "bond_order": 0.79, "charge": -0.93, "hydrogen_bonds_accepted": 0}, {"atoms": "Si2–O4", "group": "OH", "length_ang": 1.61, "bond_order": 0.81, "charge": -0.94, "hydrogen_bonds_accepted": 0}, {"atoms": "Si2–F7", "group": "F", "length_ang": 1.622, "bond_order": 0.6, "charge": -0.59, "hydrogen_bonds_accepted": 0}]}], "barrier": {"at_25_C_kJ_per_mol": {"ωB97M-V": 160.2, "PBE0-D3(BJ)": 152.2, "r²SCAN-D4": 140.8, "LC-ωPBE-D3(BJ)": 160.2, "ωB97M-V in C-PCM": 163.5}, "range_over_the_methods_kJ_per_mol": 22.7, "that_range_as_percent_of_ωB97M-V's_barrier": 14, "by_ωB97M-V_it_runs": "from the separate reactants to saddle 1", "its_parts_by_ωB97M-V_kJ_per_mol": {"energy_in_a_vacuum": 92.6, "the_continuum": 13.3, "zero_point_energy": 2.1, "thermal_enthalpy": -0.7, "minus_T_times_entropy": 52.9}, "the_same_rise_by_the_structures'_B3LYP-D4_kJ_per_mol": 158.1}, "rates": [{"celsius": 25, "barrier_by_ωB97M-V_kJ_per_mol": 160.2, "log10_of_the_rate_per_second_with_1_mol_per_L_of_etchant": {"ωB97M-V": -15.3, "PBE0-D3(BJ)": -13.9, "r²SCAN-D4": -11.9, "LC-ωPBE-D3(BJ)": -15.3, "ωB97M-V in C-PCM": -15.9}, "log10_of_the_dilute_rate_constant_from_the_separate_reactants_by_ωB97M-V_L_per_mol_s": -15.3}, {"celsius": 80, "barrier_by_ωB97M-V_kJ_per_mol": 170.4, "log10_of_the_rate_per_second_with_1_mol_per_L_of_etchant": {"ωB97M-V": -12.3, "PBE0-D3(BJ)": -11.2, "r²SCAN-D4": -9.5, "LC-ωPBE-D3(BJ)": -12.3, "ωB97M-V in C-PCM": -12.8}}], "another_path": {"mechanism": "associative: the centre takes a new group, and the bond breaks afterwards", "points": ["the reactants' complex", {"point": "saddle 3", "what": "Between the two ends of its descents, Si2–F7 forms.", "unstable_mode_per_cm": "176i", "that_mode_mostly_changes": ["Si2–F7"], "free_energy_at_25_C_kJ_per_mol": {"ωB97M-V": 67.5, "PBE0-D3(BJ)": 69.6, "r²SCAN-D4": 60.4, "LC-ωPBE-D3(BJ)": 72.1, "ωB97M-V in C-PCM": 74.8}, "energy_without_thermal_terms_by_ωB97M-V_kJ_per_mol": -1.3, "centre": "Si2", "centre's_charge": 1.82, "centre's_neighbours": [{"atoms": "Si2–C5", "group": "CH₂(Si), which leaves", "length_ang": 1.861, "bond_order": 0.76, "charge": -1.12}, {"atoms": "Si2–O1", "group": "OH", "length_ang": 1.687, "bond_order": 0.67, "charge": -0.84, "hydrogen_bonds_accepted": 2, "angle_from_the_leaving_atom": 117}, {"atoms": "Si2–O3", "group": "OH", "length_ang": 1.663, "bond_order": 0.73, "charge": -0.91, "hydrogen_bonds_accepted": 0, "angle_from_the_leaving_atom": 119}, {"atoms": "Si2–O4", "group": "OH", "length_ang": 1.697, "bond_order": 0.66, "charge": -0.95, "hydrogen_bonds_accepted": 0, "angle_from_the_leaving_atom": 103}, {"atoms": "Si2–F7", "group": "F", "length_ang": 2.18, "bond_order": 0.21, "charge": -0.64, "hydrogen_bonds_accepted": 1, "angle_from_the_leaving_atom": 83}]}, {"point": "intermediate 2", "what": "an adduct", "molecules": "Si₂CH₈O₃F⁻ + H₃O⁺ + 3 H₂O", "free_energy_at_25_C_kJ_per_mol": {"ωB97M-V": 50.0, "PBE0-D3(BJ)": 50.7, "r²SCAN-D4": 41.5, "LC-ωPBE-D3(BJ)": 53.1, "ωB97M-V in C-PCM": 58.9}, "energy_without_thermal_terms_by_ωB97M-V_kJ_per_mol": -28.0, "centre": "Si2", "centre's_charge": 1.82, "centre's_neighbours": [{"atoms": "Si2–C5", "group": "CH₂(Si), which leaves", "length_ang": 1.875, "bond_order": 0.73, "charge": -1.12}, {"atoms": "Si2–O1", "group": "OH", "length_ang": 1.686, "bond_order": 0.71, "charge": -0.92, "hydrogen_bonds_accepted": 0, "angle_from_the_leaving_atom": 122}, {"atoms": "Si2–O3", "group": "OH", "length_ang": 1.83, "bond_order": 0.47, "charge": -0.81, "hydrogen_bonds_accepted": 2, "angle_from_the_leaving_atom": 92}, {"atoms": "Si2–O4", "group": "OH", "length_ang": 1.701, "bond_order": 0.67, "charge": -0.88, "hydrogen_bonds_accepted": 1, "angle_from_the_leaving_atom": 118}, {"atoms": "Si2–F7", "group": "F", "length_ang": 1.755, "bond_order": 0.47, "charge": -0.67, "hydrogen_bonds_accepted": 0, "angle_from_the_leaving_atom": 92}]}, {"point": "saddle 4", "what": "Between the two ends of its descents, Si2–C5 breaks, H21 moves from O10 to O8 and H22 moves from O8 to C5.", "unstable_mode_per_cm": "830i", "that_mode_mostly_changes": ["C5–H22", "O8–H22"], "free_energy_at_25_C_kJ_per_mol": {"ωB97M-V": 166.7, "PBE0-D3(BJ)": 169.0, "r²SCAN-D4": 152.1, "LC-ωPBE-D3(BJ)": 179.1, "ωB97M-V in C-PCM": 171.7}, "energy_without_thermal_terms_by_ωB97M-V_kJ_per_mol": 101.2, "centre": "Si2", "centre's_charge": 1.9, "centre's_neighbours": [{"atoms": "Si2–C5", "group": "CH₂(Si), which leaves", "length_ang": 2.447, "bond_order": 0.28, "charge": -1.15}, {"atoms": "Si2–O1", "group": "OH", "length_ang": 1.668, "bond_order": 0.7, "charge": -0.9, "hydrogen_bonds_accepted": 0, "angle_from_the_leaving_atom": 88}, {"atoms": "Si2–O3", "group": "OH", "length_ang": 1.656, "bond_order": 0.73, "charge": -0.91, "hydrogen_bonds_accepted": 0, "angle_from_the_leaving_atom": 81}, {"atoms": "Si2–O4", "group": "OH", "length_ang": 1.65, "bond_order": 0.73, "charge": -0.88, "hydrogen_bonds_accepted": 1, "angle_from_the_leaving_atom": 88}, {"atoms": "Si2–F7", "group": "F", "length_ang": 1.683, "bond_order": 0.54, "charge": -0.63, "hydrogen_bonds_accepted": 0, "angle_from_the_leaving_atom": 177}], "other_changing_bonds": [{"atoms": "C5–H22", "length_ang": 1.514, "bond_order": 0.31}, {"atoms": "O8–H21", "length_ang": 1.033, "bond_order": 0.64}, {"atoms": "O8–H22", "length_ang": 1.154, "bond_order": 0.49}, {"atoms": "O10–H21", "length_ang": 1.532, "bond_order": 0.19}]}, "the products' complex"], "barrier_at_25_C_kJ_per_mol": {"ωB97M-V": 166.7, "PBE0-D3(BJ)": 169.0, "r²SCAN-D4": 152.1, "LC-ωPBE-D3(BJ)": 179.1, "ωB97M-V in C-PCM": 171.7}}, "net_reaction": {"about": "That bond's reaction with the neutral reagent, between separate molecules in the continuum with no explicit water, each at 1 mol/L but for water, which is pure. Against eight measured equilibria, ωB97M-V's net reactions are 28 kJ/mol (109%) too favourable for the four in which HF replaces a borate's OH, and 6 (47%) off on average for the rest. Against the NBS tables (Wagman et al., J. Phys. Chem. Ref. Data 11, Suppl. 2, 1982), ωB97M-V in SMD hydrates a lone HF 14 kJ/mol (43%) too weakly, and a water 4 kJ/mol (16%) too strongly, which by itself makes the side with HF too high.", "smiles": "F + O[Si](O)(O)C[SiH3] >> C[SiH3] + O[Si](O)(O)F", "free_energy_at_25_C_kJ_per_mol": {"ωB97M-V": -129.9, "PBE0-D3(BJ)": -123.0, "r²SCAN-D4": -136.6, "LC-ωPBE-D3(BJ)": -122.5, "CCSD(T)": -131.2, "ωB97M-V in C-PCM": -133.5}, "energy_without_thermal_terms_by_ωB97M-V_kJ_per_mol": -122.9}, "other_saddles_or_held_points": {"about": "These are the structures' own B3LYP-D4 energies, with no thermal terms, above the reactants' complex. None is on the paths above.", "list": [{"between": ["the reactants' complex", "an adduct"], "is_a_saddle": true, "energy_kJ_per_mol": 69.8, "changing_bonds_ang": ["Si–O 2.30"]}, {"between": ["the reactants' complex", "an adduct"], "is_a_saddle": true, "energy_kJ_per_mol": 105.9, "changing_bonds_ang": ["O–H 1.46", "O–H 1.26", "O–H 1.06", "O–H 1.17"]}, {"between": ["the products' complex", "an intermediate with the bond broken and nothing in its place"], "is_a_saddle": false, "energy_kJ_per_mol": 120.6, "changing_bonds_ang": ["Si–F 3.28"]}, {"between": ["an adduct", "an adduct"], "is_a_saddle": true, "energy_kJ_per_mol": 133.9, "changing_bonds_ang": ["F–H 1.02", "O–H 1.40", "O–H 3.17"]}]}, "starts_in_the_search": 8146, "series": ["Si–CH₂SiH₃, with OH or F on the centre, in which what changes is the number of F groups on the centre", "Si(OH)₃ bound to a bridging C, in which what changes is the group that leaves", "Si(OH)–CH₂SiH₃, with OH or CH₂SiH₃ on the centre, in which what changes is the number of CH₂SiH₃ groups on the centre", "Si(OH)₃ bound to SiH₃ through a bridge, in which what changes is the bridge", "Si(OH)₃–CH₂SiH₃ with each etchant"], "structures_ang": {"the separate cluster": ["O -1.089 -1.054 -1.231", "Si 0.405 -0.538 -0.759", "O 1.176 -1.625 0.206", "O 1.382 -0.367 -2.080", "C 0.154 1.007 0.211", "Si -0.851 0.900 1.792", "H -1.162 -1.797 -1.848", "H 1.518 -2.446 -0.178", "H 1.048 0.132 -2.840", "H -0.332 1.747 -0.449", "H 1.149 1.413 0.467", "H -0.219 -0.029 2.763", "H -0.950 2.239 2.430", "H -2.228 0.418 1.516"], "the reactants' complex": ["O 0.701 1.131 -0.562", "Si 0.652 -0.482 -0.825", "O -0.614 -1.193 -0.046", "O 2.083 -1.050 -0.199", "C 0.487 -0.819 -2.631", "Si -1.167 -0.415 -3.421", "F -0.387 -1.722 2.531", "O 2.954 0.177 2.123", "O -2.828 0.443 0.457", "O 0.499 0.373 3.151", "O -0.863 2.004 1.490", "H 0.190 1.523 0.188", "H -0.520 -1.447 0.907", "H 2.296 -1.991 -0.292", "H 0.700 -1.887 -2.816", "H 1.267 -0.241 -3.158", "H -2.238 -1.295 -2.888", "H -1.102 -0.606 -4.893", "H -1.553 0.995 -3.156", "H 0.023 -0.750 2.848", "H 3.373 1.017 1.882", "H 2.741 -0.261 1.267", "H -3.211 0.783 -0.366", "H -2.143 -0.202 0.171", "H -0.001 1.042 2.611", "H 1.436 0.378 2.798", "H -1.695 1.566 1.172", "H -1.080 2.934 1.656"], "saddle 1": ["O 1.525 0.285 0.561", "Si 0.810 -0.461 -0.717", "O 1.607 -0.118 -2.076", "O 0.704 -2.062 -0.614", "C -0.990 0.279 -0.904", "Si -2.827 0.696 -0.448", "F -0.883 0.043 1.666", "O 2.738 2.779 0.129", "O 2.273 2.401 -2.540", "O -1.802 -2.152 2.775", "O 0.143 -3.528 1.478", "H 0.932 0.332 1.342", "H 1.830 0.834 -2.299", "H 0.489 -2.576 0.225", "H -1.254 -0.456 -1.686", "H -0.708 1.251 -1.341", "H -3.446 -0.493 0.171", "H -3.482 1.019 -1.734", "H -2.844 1.864 0.453", "H -0.962 0.109 0.355", "H 2.376 1.901 0.380", "H 3.677 2.742 0.366", "H 2.470 2.670 -1.607", "H 1.528 2.957 -2.816", "H -1.533 -1.287 2.372", "H -2.684 -2.336 2.419", "H 0.893 -3.602 2.089", "H -0.580 -3.092 2.001"], "intermediate 1": ["O 0.906 -0.581 0.434", "Si 0.572 -1.147 -1.029", "O 1.797 -1.016 -2.045", "O -0.445 -2.298 -1.276", "C -1.684 1.844 0.137", "Si -0.604 1.686 -1.353", "F -2.639 -2.695 -0.544", "O -0.566 -0.851 2.500", "O -3.095 -1.242 1.658", "O 2.944 1.263 0.909", "O 3.713 0.689 -1.637", "H 0.296 -0.720 1.250", "H 2.546 -0.345 -1.900", "H -1.618 -2.502 -0.873", "H -1.905 2.911 0.307", "H -2.634 1.310 -0.017", "H -1.218 2.109 -2.630", "H 0.775 2.193 -1.212", "H -0.422 0.171 -1.634", "H -1.183 1.440 1.029", "H -0.302 -1.624 3.023", "H -1.513 -1.018 2.238", "H -3.633 -1.771 2.265", "H -2.989 -1.800 0.852", "H 2.218 0.603 0.861", "H 3.550 0.924 1.586", "H 3.604 1.477 -2.191", "H 3.533 0.992 -0.710"], "saddle 2": ["O 1.376 -0.228 0.072", "Si 0.465 0.981 -0.259", "O -1.092 1.101 0.088", "O 1.008 2.456 -0.632", "C -1.524 2.183 -3.285", "Si -0.860 0.465 -3.082", "F 0.864 1.787 2.375", "O 1.117 -2.177 3.615", "O -2.288 -1.095 0.855", "O 2.420 -0.042 2.542", "O 0.112 -2.400 1.061", "H 2.015 -0.801 3.039", "H -1.594 0.273 0.379", "H 1.951 2.574 -0.827", "H -1.997 2.532 -2.355", "H -0.715 2.878 -3.559", "H -0.151 -0.050 -4.277", "H 0.252 0.475 -2.033", "H -1.835 -0.525 -2.579", "H 1.532 1.028 2.551", "H 0.737 -2.403 2.731", "H 1.687 -2.925 3.847", "H -2.838 -1.464 0.146", "H -1.513 -1.707 0.930", "H 2.240 -0.257 1.590", "H -2.278 2.192 -4.089", "H 0.281 -3.190 0.524", "H 0.627 -1.662 0.633"], "the products' complex": ["O -0.527 -0.568 0.805", "Si 0.238 0.651 1.564", "O 1.080 0.197 2.873", "O -0.794 1.803 2.013", "C -0.495 1.117 -2.578", "Si 1.185 0.320 -2.760", "F 1.295 1.274 0.504", "O -3.020 -0.263 -0.344", "O 2.666 -1.985 2.498", "O 0.959 -2.726 0.418", "O -2.838 2.355 0.415", "H -0.008 -1.403 0.603", "H 1.697 -0.573 2.794", "H 3.588 -1.787 2.267", "H -1.293 0.387 -2.792", "H -0.599 1.957 -3.284", "H 2.280 1.284 -2.472", "H 1.346 -0.848 -1.857", "H 1.376 -0.167 -4.155", "H -0.643 1.501 -1.558", "H -2.122 -0.458 0.012", "H -2.935 -0.360 -1.304", "H -1.567 2.052 1.426", "H 2.720 -2.600 3.248", "H 1.648 -2.574 1.105", "H 1.424 -2.645 -0.429", "H -3.630 2.622 0.905", "H -3.029 1.440 0.084"], "saddle 3": ["O -1.226 -0.045 -0.760", "Si -1.036 -0.704 0.782", "O -0.488 -2.271 0.883", "O -2.687 -1.026 1.004", "C -0.645 0.479 2.165", "Si -0.064 -0.340 3.742", "F 1.065 -0.406 0.280", "O 2.196 1.987 -2.507", "O 2.048 -0.519 -1.900", "O -0.167 2.476 -1.285", "O -0.177 -1.270 -3.018", "H -2.164 0.043 -0.995", "H 0.473 -2.334 0.781", "H -2.929 -1.464 1.832", "H -1.563 1.044 2.402", "H 0.126 1.201 1.858", "H 1.231 -1.040 3.544", "H 0.122 0.659 4.829", "H -1.056 -1.342 4.217", "H -0.657 -0.913 -2.234", "H 1.332 2.255 -2.094", "H 2.102 2.174 -3.454", "H 2.169 0.450 -2.200", "H 1.281 -0.885 -2.452", "H 1.632 -0.470 -0.907", "H -0.044 2.902 -0.423", "H -0.523 1.581 -1.075", "H -0.351 -2.224 -3.016"], "intermediate 2": ["O 2.516 -1.144 0.928", "Si 0.833 -1.212 0.858", "O 0.839 0.614 0.981", "O -0.068 -1.281 2.299", "C -0.108 -1.164 -0.763", "Si 0.924 -1.458 -2.290", "F 0.910 -2.965 0.837", "O 1.229 2.251 -1.222", "O -2.597 -0.222 2.112", "O -1.482 2.494 -1.346", "O -1.312 1.818 1.157", "H 2.924 -2.022 0.938", "H 1.438 0.941 1.669", "H -0.181 -2.192 2.610", "H -0.634 -0.205 -0.894", "H -0.871 -1.961 -0.744", "H 0.086 -1.447 -3.520", "H 1.622 -2.770 -2.238", "H 1.965 -0.407 -2.461", "H -3.108 -0.746 1.476", "H 1.199 1.619 -0.464", "H 1.685 1.773 -1.931", "H -1.734 -0.700 2.213", "H -1.739 3.415 -1.508", "H -0.496 2.468 -1.457", "H -0.361 1.305 1.107", "H -1.964 1.102 1.456", "H -1.516 2.097 0.202"], "saddle 4": ["O 1.567 0.098 -1.553", "Si -0.066 0.424 -1.634", "O -0.983 -0.426 -2.720", "O -0.800 1.287 -0.435", "C -0.439 -1.596 -0.303", "Si 0.339 -3.116 -1.018", "F 0.122 1.783 -2.609", "O 1.569 -0.503 1.037", "O -1.918 0.436 1.945", "O 0.650 1.240 2.676", "O 0.656 3.269 0.818", "H 2.107 0.714 -2.073", "H -1.092 0.029 -3.569", "H -1.185 0.839 0.351", "H -0.645 -1.785 0.770", "H -1.445 -1.456 -0.723", "H 0.634 -2.987 -2.471", "H -0.483 -4.359 -0.878", "H 1.637 -3.412 -0.344", "H 2.111 -0.051 0.360", "H 1.246 0.209 1.713", "H 0.668 -0.836 0.399", "H -2.725 0.915 2.190", "H -2.134 -0.504 2.056", "H 0.704 2.071 2.142", "H -0.297 0.985 2.607", "H 0.115 4.053 0.994", "H 0.086 2.676 0.274"]}, "run_times": ["search by a learned potential (OrbMol-v2) plus a model of solvation (28 atoms): 585 s on 32 vCPUs (Intel Xeon).", "convergence of saddles, with the descents to their ends, by B3LYP-D4 in C-PCM water, in PySCF, 15 runs (28 atoms): 49 to 814 s each on 8 vCPUs (AMD EPYC, Intel Xeon).", "relaxation of the lowest candidates by B3LYP-D4 in C-PCM water, in PySCF, 4 runs (28 atoms): 256 to 791 s each on 8 vCPUs (AMD EPYC).", "vibrations by B3LYP-D4 in C-PCM water, in PySCF, 8 runs (28 atoms): 803 to 1,054 s each on 16 vCPUs (AMD EPYC, Intel Xeon).", "search by a learned potential (OrbMol-v2) plus a model of solvation, 2 runs (14 atoms): 36 to 386 s each on 16 vCPUs (AMD EPYC).", "relaxation of the lowest candidates by B3LYP-D4 in C-PCM water, in PySCF, 5 runs (2 to 14 atoms): 12 to 429 s each on 4 vCPUs (AMD EPYC, Intel Xeon).", "vibrations by B3LYP-D4 in C-PCM water, in PySCF, 5 runs (2 to 14 atoms): 7 to 440 s each on 4 vCPUs (AMD EPYC, Intel Xeon).", "search by a learned potential (OrbMol-v2) plus a model of solvation, 3 runs (2 to 8 atoms): 11 to 142 s each on 4 vCPUs (AMD EPYC, Intel Xeon).", "def2-TZVPD single points in PySCF, in four functionals in SMD water, and in ωB97M-V also in C-PCM and a vacuum, 13 runs (2 to 28 atoms): 11 to 1,258 s each on 4 vCPUs (AMD EPYC, Intel Xeon)."]}